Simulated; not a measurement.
{"formula": "YHfAl4", "space_group": "F-43m", "property": "electric field gradients and quadrupole couplings", "method": {"name": "r²SCAN", "program": "dft", "known_error": "In our tests on 74 crystals, 83 quadrupole couplings of various elements lay typically 10% from the measured ones, and within 25% four times in five, though small ones can be far off."}, "notes": ["The gradients are for atoms at rest. Vzz is the tensor's principal value of largest size. A coupling is the size of eQVzz/h, for the isotope's tabulated quadrupole moment Q (Stone, IAEA, INDC(NDS)-0833, 2021).", "Spin–orbit coupling is left out, which can move the gradients at and beside Hf. In our tests it moved some heavy elements' by next to nothing, and Bi's in Bi₂Se₃ by over half."], "values": {"sites": {"Y": {"Vzz_1e21_V_per_m2": 0.0}, "Hf": {"Vzz_1e21_V_per_m2": 0.0}, "Al": {"Vzz_1e21_V_per_m2": 0.77, "asymmetry": 0.0, "Vzz_axis": "along ⟨111⟩", "isotope": "27Al", "quadrupole_coupling_size_MHz": 2.72, "highest_NQR_line_MHz": 0.816}}}, "structure": {"cell": {"a": 7.64}, "sites": [["Y", "4a", 0, 0, 0], ["Hf", "4c", 0.25, 0.25, 0.25], ["Al", "16e", 0.6246, 0.6246, 0.6246]], "relaxed_in": "r²SCAN", "starting_structure": "a calculated one from the Alexandria database"}, "ground_state": {"method": "r²SCAN", "program": "dft", "energy_above_hull_meV_per_atom": 43, "magnetic_order": "none"}, "notes_on_the_results": {"notes": ["Among the atoms of Al, Vzz lies along 4 different directions.", "By Löwdin's projections, Al's p orbital along the axis of Vzz holds 0.68 electrons, and the two across it 0.83 each on average. These counts move charge from anions to cations, so they compare only between sites with like neighbours, and to about 0.03 electron. In our tests an imbalance of under 0.2 electron followed the gradient poorly."]}, "run_times": {"this_property": ["r²SCAN single point with electric field gradients, 2 runs (6 atoms): 11 s (12×12×12 k-mesh) and 14 s (15×15×15 k-mesh) on 4 vCPUs (AMD EPYC).", "r²SCAN single point (6 atoms, 9×9×9 k-mesh): 6 s on 4 vCPUs (AMD EPYC).", "Together these used 2.1 vCPU-minutes."]}}